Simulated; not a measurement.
{"formula": "N3S3F3", "space_group": "R-3", "property": "electric field gradients and quadrupole couplings", "method": {"name": "r²SCAN+rVV10", "program": "dft", "known_error": "In our tests on 74 crystals, 83 quadrupole couplings of various elements lay typically 10% from the measured ones, and within 25% four times in five, though small ones can be far off."}, "notes": ["The gradients are for atoms at rest. Vzz is the tensor's principal value of largest size. A coupling is the size of eQVzz/h, for the isotope's tabulated quadrupole moment Q (Stone, IAEA, INDC(NDS)-0833, 2021).", "The remaining notes are on the crystal's structure and ground state.", "In a crystal of molecules, the gap in r²SCAN+rVV10 was typically 35 to 45% narrower than by G₀W₀ in our tests."], "structure": {"cell": {"a": 10.068, "c": 9.157}, "sites": [["N", "18f", 0.0311, 0.1658, 0.3345], ["S", "18f", 0.0333, 0.1758, 0.6902], ["F", "18f", 0.0345, 0.191, 0.8689]], "relaxed_in": "r²SCAN+rVV10", "starting_structure": "a calculated one from the Materials Project"}, "values": {"sites": {"N": {"Vzz_1e21_V_per_m2": 7.37, "asymmetry": 0.35, "Vzz_axis": "at right angles to c", "isotope": "14N", "quadrupole_coupling_size_MHz": 3.64, "highest_NQR_line_MHz": 3.05}, "S": {"Vzz_1e21_V_per_m2": -24.7, "asymmetry": 0.46, "isotope": "33S", "quadrupole_coupling_size_MHz": 41.4, "highest_NQR_line_MHz": 21.4}, "F": {"Vzz_1e21_V_per_m2": 23.1, "asymmetry": 0.03}}}, "ground_state": {"method": "r²SCAN+rVV10", "program": "dft", "energy_above_hull_meV_per_atom": 392, "magnetic_order": "none"}, "notes_on_the_results": {"notes": ["By Löwdin's projections, N's p orbital along the axis of Vzz holds 1.13 electrons, and the two across it 1.56 each on average. These counts move charge from anions to cations, so they compare only between sites with like neighbours, and to about 0.03 electron. In our tests such counts followed large changes of a gradient, but not always those of about 10%."]}, "run_times": {"this_property": ["r²SCAN+rVV10 single point with electric field gradients (18 atoms, 160 k-points): 6 s on 16 vCPUs (Intel Xeon).", "r²SCAN+rVV10 single point (18 atoms, 160 k-points): 5 s on 16 vCPUs (AMD EPYC).", "Together these used 2.9 vCPU-minutes."]}}